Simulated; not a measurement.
{"formula": "GaBF4", "space_group": "Pnma", "property": "electronic permittivity and Born charges", "method": {"name": "HSE06 perturbation theory, with the ions held, on the structure from r²SCAN", "program": "dft", "known_error": "In our tests of HSE06 on 19 crystals without moments, the electronic permittivity was typically 2% from the measured one, and at worst 35% too low."}, "notes": ["The indices and the reflectance, at normal incidence, hold well below the gap and above the vibrations, and the polarisability is by Clausius and Mossotti's relation. A single permittivity is a mean over directions, and the single index and the reflectance follow from the mean electronic permittivity. The principal indices are listed lowest first, and the birefringence is their spread.", "Tensors have x along a and y in the plane of a and b, and a Born tensor is that of the atom at its site's listed position, with a row for each direction of the field. An element's sites are numbered in the structure's order.", "The structure's stability wasn't tested in HSE06.", "The remaining notes are on the crystal's structure and ground state.", "The gap of a halide in r²SCAN is typically 25 to 35% too narrow, by our tests."], "structure": {"cell": {"a": 8.698, "b": 5.434, "c": 7.098}, "sites": [["Ga", "4c", 0.1929, 0.25, 0.1842], ["B", "4c", 0.076, 0.25, 0.6778], ["F", "4c", 0.1923, 0.25, 0.5396], ["F", "4c", 0.4312, 0.25, 0.9039], ["F", "8d", 0.0943, 0.0388, 0.791]], "relaxed_in": "r²SCAN", "starting_structure": "a calculated one from the Alexandria database"}, "values": {"electronic_permittivity": 2.32, "refractive_index": 1.52, "principal_refractive_indices": [1.519, 1.525, 1.527], "birefringence": 0.007, "reflectance_below_the_gap": 0.043, "electronic_polarisability_Å3_per_formula_unit": 6.12, "electronic_permittivity_tensor": [[2.32, 0, 0], [0, 2.33, 0], [0, 0, 2.31]], "born_charges_e": [{"site": "Ga", "mean": 1.7, "tensor": [[1.78, 0, 0.03], [0, 1.58, 0], [0.02, 0, 1.75]]}, {"site": "B", "mean": 2.5, "tensor": [[2.43, 0, 0.16], [0, 2.68, 0], [-0.07, 0, 2.38]]}, {"site": "F1", "mean": -1.05, "tensor": [[-0.88, 0, 0.37], [0, -0.79, 0], [0.37, 0, -1.48]]}, {"site": "F2", "mean": -0.97, "tensor": [[-1.37, 0, 0.39], [0, -0.72, 0], [0.34, 0, -0.83]]}, {"site": "F3", "mean": -1.09, "tensor": [[-0.98, 0.2, 0], [0.21, -1.38, 0.23], [0.04, 0.24, -0.91]]}]}, "ground_state": {"method": "r²SCAN", "program": "dft", "energy_above_hull_meV_per_atom": 11, "magnetic_order": "none"}, "run_times": {"this_property": ["HSE06 single point (24 atoms, 12 k-points): 14 s on 16 vCPUs (AMD EPYC).", "HSE06 DFPT permittivity and Born charges with their ground state (24 atoms, 12 k-points, further k-points of its own for the field's response): 79 s on 16 vCPUs (AMD EPYC).", "Together these used 25 vCPU-minutes."]}}